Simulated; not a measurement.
{"formula": "Sr2MnBr6", "space_group": "P2_1/c", "property": "band gap", "method": {"name": "HSE06, without phonons or spin–orbit coupling", "program": "dft"}, "notes": ["Excitations within a partly filled d shell can absorb light far below this gap.", "Coordinates of k are in the reciprocal axes of the conventional cell.", "The remaining notes are on the crystal's structure and ground state.", "r²SCAN+U+rVV10 can choose the wrong magnetic order, or give one to a crystal that really has none."], "structure": {"cell": {"a": 6.834, "b": 7.881, "c": 11.893, "beta": 124.05}, "sites": [["Sr", "4e", 0.2878, 0.1105, 0.7466], ["Mn", "2a", 0, 0, 0], ["Br", "4e", 0.1347, 0.0288, 0.2549], ["Br", "4e", 0.2187, 0.6925, 0.0566], ["Br", "4e", 0.3862, 0.1714, 0.0583]], "relaxed_in": "r²SCAN+U+rVV10 (U = 1.7 eV on Mn)", "starting_structure": "a calculated one from the Alexandria database"}, "values": {"band_gap_eV": 4.77, "gap_type": "indirect", "valence_top_at": "zone-boundary point k = (0.5, 0, −0.5)", "conduction_bottom_at": "zone-boundary point k = (0.5, 0, 0)", "least_direct_gap_eV": 4.81, "least_direct_gap_at": "zone-boundary point k = (0.5, 0, −0.5)", "sizes_of_the_largest_moments_within_atomic_spheres_μB": {"Mn": 4.53}}, "ground_state": {"method": "r²SCAN+U+rVV10", "program": "dft", "energy_above_hull_meV_per_atom": 0, "band_gap_eV": 4.05, "magnetic_order": "antiferromagnetic"}, "notes_on_the_results": {"on_the_method": {"known_error": "We have no test on such salts of divalent manganese, and in our tests on ten ionic halides without moments, to which it gave 4 to 6 eV, HSE06 was 1.1 to 2.6 eV narrower than the measured band gap."}}, "run_times": {"this_property": ["HSE06 single point with band energies (18 atoms, 12 k-points, bands at 8 k-points, spin-polarised): 48 s on 16 vCPUs (AMD EPYC)."]}}